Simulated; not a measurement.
{"formula": "Zr3TiN4", "space_group": "R-3m", "property": "vacancy", "of": {"defect": "N vacancy", "site": ["N", "6c", 0, 0, 0.1288], "charge": 0}, "method": {"name": "r²SCAN supercell, relaxed in a fixed cell", "program": "dft", "known_error": "In 25 pure metals the vacancy's energy was 0.3 eV from the measured one on average and up to 1.1 eV off; no alloy or metallic compound was checked, and of magnetic compounds only two oxides, whose O vacancies were 0.3 and 0.9 eV too high."}, "notes": ["It is in a supercell of 72 atoms that repeats every 9.6 Å.", "In the compound the chemical potential of N is at most its element's, and wherever it is lower, the vacancy costs less by as much.", "An element's sites are numbered in the order in which the structure lists them."], "structure": {"cell": {"a": 3.188, "c": 31.149}, "sites": [["Zr", "3a", 0, 0, 0], ["Zr", "6c", 0, 0, 0.2471], ["Ti", "3b", 0, 0, 0.5], ["N", "6c", 0, 0, 0.1288], ["N", "6c", 0, 0, 0.3766]], "relaxed_in": "r²SCAN", "starting_structure": "a calculated one from the Alexandria database"}, "values": {"formation_energy_with_its_atom_put_in_its_element_eV": 3.24, "the_same_with_no_atom_moved_eV": 3.51, "element_as": "N₂ molecules", "change_of_net_moment_muB": 0.0}, "ground_state": {"method": "r²SCAN", "program": "dft", "energy_above_hull_meV_per_atom": 48, "magnetic_order": "none"}, "notes_on_the_results": {"notes": ["Of the sites that DFT relaxed, the cheapest is N1.", "Relaxing moves the nearest atoms: 3 Ti by 0.12 Å outwards; 3 Zr by 0.03 Å outwards.", "A learned potential (PET-OMat) gave DFT its first guesses, and found no other low minimum by pushing the atoms around this vacancy. Also relaxed: N2, 0.34 eV higher (its largest move is Ti's 0.06 Å). That comparison is only on the relaxation's coarser k-points."]}, "run_times": {"this_property": ["The learned potential PET-OMat, relaxations of a supercell with a vacancy (71 atoms, 2 defect positions): 24 s on 16 vCPUs (Intel Xeon).", "r²SCAN relaxation in a fixed cell, 3 runs (24 k-points): from 37 s (72 atoms, 4 steps) to 51 s (71 atoms, 5 steps) on 16 vCPUs (AMD EPYC), summing to 2.1 min.", "r²SCAN single point, 5 runs (71 atoms): from 65 s (24 k-points, spin-polarised) to 2.9 min (180 k-points) on 16 vCPUs (AMD EPYC), summing to 7.3 min.", "r²SCAN single point (8 atoms, 1,620 k-points): 4 s on one H100 GPU.", "r²SCAN single point, 2 runs: 14 s (8 atoms, 216 k-points) and 2.8 min (71 atoms, 24 k-points) on 4 vCPUs (Intel Xeon).", "r²SCAN single point (71 atoms, 24 k-points): 22 s on 16 vCPUs (AMD EPYC).", "Together these used 2.9 vCPU-hours and 4 s of an H100.", "Its runs, timed or not, include those on the perfect crystal, but not any shared ones behind its element's energy."]}}